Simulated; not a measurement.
{"material": "amorphous Ta₀.₆Al₀.₄O₁.₈N₀.₂ on GaN", "family": "amorphous insulators on GaN and silicon carbide", "design": {"channel": "GaN", "host": "Ta", "guest": "Al", "share": 0.4, "nitrogen": 0.1}, "what": "one periodic stack of amorphous Ta₀.₆Al₀.₄O₁.₈N₀.₂ and GaN(0001), with two interfaces", "formula": "Al15Ga120Ta23H18N128O77", "method": "Quenched from the melt with the learned potential PET-MAD, and partly relaxed in r²SCAN with the channel's inner planes held. The barriers use this stack's line-up, HSE06 edges for the channel, and dielectric-dependent PBE0 edges for the vibrating glass. The channel is two mirrored halves, whose backs are capped with hydrogen and face each other across a gap.", "check_against_measurements": {"summary": "Barriers for holes were compared with 18 photoemission values from three groups, mostly of simple oxides on GaN. A change of insulator within one group's values was 0.63 eV off, against 1.03 eV for predicting no change, but among the metal oxides alone it was hardly better than predicting no change. Barriers for electrons failed the same check (1.6 eV off, no better than no change), and oxynitrides, the interface's own dipole and the other properties are unchecked.", "properties": {"barrier for holes": {"bar": "missed, with an error in a change of 0.63 eV, where 0.5 was allowed and predicting no change gives 1.03", "least_change_taken_as_resolved": "0.65 eV"}}, "failed": {"barrier for electrons": "an error in a change of 1.63 eV, against a bar of 0.50 and 1.60 for predicting no change"}}, "known_limit": "Against 12 measured cases on GaN and SiC, ten of this method's conduction edges were within about 0.8 eV, as often high as low. MgO's was about 3 eV too low, and that of an oxide of Al and Ti 1.5 eV too high. So a change in the barrier for electrons between insulators was no better than predicting none.", "caveats": ["By our own rule, a cell is partly crystallised if its cations' strongest Bragg peak is over half a perfect crystal's. Glassy ones have 0.15 to 0.4 of it, and some lie between.", "The hybrid's gaps of these glasses can miss those of real films by about 2 eV either way. Silica's is 9.9 eV against a measured 8.9 (Afanas'ev and Stesmans, 2000), and MgO's barriers on GaN are 2.3 eV for holes and 0.1 for electrons, against a measured 1.2 and 2.8 (Supardan and colleagues, 2019)."], "against_photoemission": "This very pair wasn't compared. In the check's Ta₂O₅ on GaN, the insulator's conduction edge over the channel's valence edge is 0.78 eV above one group's measured value, and the barrier for holes is 0.44 eV above one group's measured value. Nitrogen moves the valence edge, and this design may miss by another amount.", "quench_ps": 13.8, "partly_crystallised": false, "strongest_bragg_peak_of_the_cations": 0.236, "barriers_ev": {"electrons": 1.619, "holes": 0.685}, "r2scan_gap_at_one_k_point_ev": 1.911, "largest_force_left_ev_angstrom": 0.068, "structure_from_learned_potential": {"lattice_angstrom": [[9.567, 5.524, 0.0], [-9.567, 5.524, 0.0], [0.0, 0.0, 46.107]], "sites_fractional": [["Ga", 0.9991, 0.5074, 0.607], ["Ga", 0.1691, 0.8426, 0.6075], ["Ga", 0.9979, 0.0054, 0.6051], ["Ga", 0.1657, 0.3378, 0.6052], ["Ga", 0.3337, 0.6751, 0.611], ["Ga", 0.3291, 0.1674, 0.6081], ["Ga", 0.4969, 0.5001, 0.607], ["Ga", 0.6699, 0.8379, 0.6076], ["Ga", 0.5018, 0.0065, 0.6067], ["Ga", 0.6617, 0.3386, 0.6081], ["Ga", 0.8362, 0.6733, 0.6132], ["Ga", 0.8355, 0.1808, 0.6079], ["N", 0.1691, 0.674, 0.5947], ["N", 0.3339, 0.0046, 0.5934], ["N", 0.1668, 0.1708, 0.5932], ["N", 0.3327, 0.509, 0.5951], ["N", 0.5015, 0.8369, 0.5955], ["N", 0.4945, 0.3322, 0.5933], ["N", 0.6684, 0.6674, 0.5956], ["N", 0.8317, 0.0106, 0.5941], ["N", 0.6676, 0.174, 0.5939], ["N", 0.8305, 0.5066, 0.5957], ["N", 0.9982, 0.8361, 0.5946], ["N", 0.0002, 0.3423, 0.593], ["Ga", 0.1678, 0.6677, 0.5524], ["Ga", 0.3331, 0.0006, 0.5516], ["Ga", 0.1675, 0.1671, 0.5513], ["Ga", 0.3337, 0.5022, 0.5523], ["Ga", 0.4998, 0.8331, 0.5526], ["Ga", 0.4992, 0.3325, 0.5517], ["Ga", 0.6681, 0.6664, 0.5529], ["Ga", 0.8327, 0.0017, 0.5518], ["Ga", 0.6671, 0.1679, 0.5519], ["Ga", 0.8326, 0.5014, 0.5528], ["Ga", 0.9991, 0.8322, 0.5523], ["Ga", 0.9994, 0.3342, 0.5513], ["N", 0.0, 0.5, 0.5383], ["N", 0.1667, 0.8333, 0.5383], ["N", 0.0, 0.0, 0.5383], ["N", 0.1667, 0.3333, 0.5383], ["N", 0.3333, 0.6667, 0.5383], ["N", 0.3333, 0.1667, 0.5383], ["N", 0.5, 0.5, 0.5383], ["N", 0.6667, 0.8333, 0.5383], ["N", 0.5, 0.0, 0.5383], ["N", 0.6667, 0.3333, 0.5383], ["N", 0.8333, 0.6667, 0.5383], ["N", 0.8333, 0.1667, 0.5383], ["Ga", 0.0, 0.5, 0.4959], ["Ga", 0.1667, 0.8333, 0.4959], ["Ga", 0.0, 0.0, 0.4959], ["Ga", 0.1667, 0.3333, 0.4959], ["Ga", 0.3333, 0.6667, 0.4959], ["Ga", 0.3333, 0.1667, 0.4959], ["Ga", 0.5, 0.5, 0.4959], ["Ga", 0.6667, 0.8333, 0.4959], ["Ga", 0.5, 0.0, 0.4959], ["Ga", 0.6667, 0.3333, 0.4959], ["Ga", 0.8333, 0.6667, 0.4959], ["Ga", 0.8333, 0.1667, 0.4959], ["N", 0.1667, 0.6667, 0.482], ["N", 0.3333, 1.0, 0.482], ["N", 0.1667, 0.1667, 0.482], ["N", 0.3333, 0.5, 0.482], ["N", 0.5, 0.8333, 0.482], ["N", 0.5, 0.3333, 0.482], ["N", 0.6667, 0.6667, 0.482], ["N", 0.8333, 1.0, 0.482], ["N", 0.6667, 0.1667, 0.482], ["N", 0.8333, 0.5, 0.482], ["N", 0.0, 0.8333, 0.482], ["N", 1.0, 0.3333, 0.482], ["Ga", 0.1667, 0.6667, 0.4395], ["Ga", 0.3333, 1.0, 0.4395], ["Ga", 0.1667, 0.1667, 0.4395], ["Ga", 0.3333, 0.5, 0.4395], ["Ga", 0.5, 0.8333, 0.4395], ["Ga", 0.5, 0.3333, 0.4395], ["Ga", 0.6667, 0.6667, 0.4395], ["Ga", 0.8333, 1.0, 0.4395], ["Ga", 0.6667, 0.1667, 0.4395], ["Ga", 0.8333, 0.5, 0.4395], ["Ga", 0.0, 0.8333, 0.4395], ["Ga", 1.0, 0.3333, 0.4395], ["N", 0.0, 0.5, 0.4257], ["N", 0.1667, 0.8333, 0.4257], ["N", 0.0, 0.0, 0.4257], ["N", 0.1667, 0.3333, 0.4257], ["N", 0.3333, 0.6667, 0.4257], ["N", 0.3333, 0.1667, 0.4257], ["N", 0.5, 0.5, 0.4257], ["N", 0.6667, 0.8333, 0.4257], ["N", 0.5, 0.0, 0.4257], ["N", 0.6667, 0.3333, 0.4257], ["N", 0.8333, 0.6667, 0.4257], ["N", 0.8333, 0.1667, 0.4257], ["Ga", 0.0, 0.5, 0.3832], ["Ga", 0.1667, 0.8333, 0.3832], ["Ga", 0.0, 0.0, 0.3832], ["Ga", 0.1667, 0.3333, 0.3832], ["Ga", 0.3333, 0.6667, 0.3832], ["Ga", 0.3333, 0.1667, 0.3832], ["Ga", 0.5, 0.5, 0.3832], ["Ga", 0.6667, 0.8333, 0.3832], ["Ga", 0.5, 0.0, 0.3832], ["Ga", 0.6667, 0.3333, 0.3832], ["Ga", 0.8333, 0.6667, 0.3832], ["Ga", 0.8333, 0.1667, 0.3832], ["N", 0.1667, 0.6667, 0.3693], ["N", 0.3333, 1.0, 0.3693], ["N", 0.1667, 0.1667, 0.3693], ["N", 0.3333, 0.5, 0.3693], ["N", 0.5, 0.8333, 0.3693], ["N", 0.5, 0.3333, 0.3693], ["N", 0.6667, 0.6667, 0.3693], ["N", 0.8333, 1.0, 0.3693], ["N", 0.6667, 0.1667, 0.3693], ["N", 0.8333, 0.5, 0.3693], ["N", 0.0, 0.8333, 0.3693], ["N", 1.0, 0.3333, 0.3693], ["H", 0.3333, 1.0, 0.3472], ["H", 0.1667, 0.1667, 0.3472], ["H", 0.3333, 0.5, 0.3472], ["H", 0.5, 0.8333, 0.3472], ["H", 0.6667, 0.6667, 0.3472], ["H", 0.6667, 0.1667, 0.3472], ["H", 0.8333, 0.5, 0.3472], ["H", 0.0, 0.8333, 0.3472], ["H", 1.0, 0.3333, 0.3472], ["Ga", 0.9964, 0.4945, 0.0008], ["Ga", 0.1698, 0.8311, 0.9982], ["Ga", 0.9961, 0.991, 0.9999], ["Ga", 0.1695, 0.3311, 0.0006], ["Ga", 0.3371, 0.6646, 0.9981], ["Ga", 0.3371, 0.1624, 0.0055], ["Ga", 0.4978, 0.4948, 0.0023], ["Ga", 0.6655, 0.8269, 0.0002], ["Ga", 0.5067, 0.9958, 0.9998], ["Ga", 0.6701, 0.3366, 0.9995], ["Ga", 0.8331, 0.6584, 0.9989], ["Ga", 0.8383, 0.1687, 0.0004], ["N", 0.1684, 0.6644, 0.012], ["N", 0.3386, 0.9963, 0.0135], ["N", 0.1661, 0.159, 0.0131], ["N", 0.3308, 0.498, 0.0145], ["N", 0.5018, 0.8292, 0.0146], ["N", 0.5001, 0.3285, 0.0156], ["N", 0.6667, 0.6614, 0.0137], ["N", 0.8327, 0.9957, 0.0136], ["N", 0.6702, 0.1676, 0.0127], ["N", 0.8327, 0.4991, 0.0158], ["N", 0.0025, 0.8295, 0.0129], ["N", 0.0051, 0.3308, 0.0148], ["Ga", 0.1672, 0.6661, 0.0553], ["Ga", 0.334, 0.998, 0.0567], ["Ga", 0.1655, 0.1658, 0.0567], ["Ga", 0.3326, 0.5005, 0.0565], ["Ga", 0.5002, 0.8322, 0.0564], ["Ga", 0.5015, 0.3337, 0.0574], ["Ga", 0.6675, 0.6665, 0.0562], ["Ga", 0.8329, 0.9993, 0.0562], ["Ga", 0.6674, 0.1674, 0.0557], ["Ga", 0.8332, 0.5003, 0.0568], ["Ga", 0.0002, 0.8322, 0.0557], ["Ga", 0.0006, 0.3333, 0.0566], ["N", 0.0, 0.5, 0.0702], ["N", 0.1667, 0.8333, 0.0702], ["N", 0.0, 0.0, 0.0702], ["N", 0.1667, 0.3333, 0.0702], ["N", 0.3333, 0.6667, 0.0702], ["N", 0.3333, 0.1667, 0.0702], ["N", 0.5, 0.5, 0.0702], ["N", 0.6667, 0.8333, 0.0702], ["N", 0.5, 0.0, 0.0702], ["N", 0.6667, 0.3333, 0.0702], ["N", 0.8333, 0.6667, 0.0702], ["N", 0.8333, 0.1667, 0.0702], ["Ga", 0.0, 0.5, 0.1127], ["Ga", 0.1667, 0.8333, 0.1127], ["Ga", 0.0, 0.0, 0.1127], ["Ga", 0.1667, 0.3333, 0.1127], ["Ga", 0.3333, 0.6667, 0.1127], ["Ga", 0.3333, 0.1667, 0.1127], ["Ga", 0.5, 0.5, 0.1127], ["Ga", 0.6667, 0.8333, 0.1127], ["Ga", 0.5, 0.0, 0.1127], ["Ga", 0.6667, 0.3333, 0.1127], ["Ga", 0.8333, 0.6667, 0.1127], ["Ga", 0.8333, 0.1667, 0.1127], ["N", 0.1667, 0.6667, 0.1265], ["N", 0.3333, 1.0, 0.1265], ["N", 0.1667, 0.1667, 0.1265], ["N", 0.3333, 0.5, 0.1265], ["N", 0.5, 0.8333, 0.1265], ["N", 0.5, 0.3333, 0.1265], ["N", 0.6667, 0.6667, 0.1265], ["N", 0.8333, 1.0, 0.1265], ["N", 0.6667, 0.1667, 0.1265], ["N", 0.8333, 0.5, 0.1265], ["N", 0.0, 0.8333, 0.1265], ["N", 1.0, 0.3333, 0.1265], ["Ga", 0.1667, 0.6667, 0.169], ["Ga", 0.3333, 1.0, 0.169], ["Ga", 0.1667, 0.1667, 0.169], ["Ga", 0.3333, 0.5, 0.169], ["Ga", 0.5, 0.8333, 0.169], ["Ga", 0.5, 0.3333, 0.169], ["Ga", 0.6667, 0.6667, 0.169], ["Ga", 0.8333, 1.0, 0.169], ["Ga", 0.6667, 0.1667, 0.169], ["Ga", 0.8333, 0.5, 0.169], ["Ga", 0.0, 0.8333, 0.169], ["Ga", 1.0, 0.3333, 0.169], ["N", 0.0, 0.5, 0.1829], ["N", 0.1667, 0.8333, 0.1829], ["N", 0.0, 0.0, 0.1829], ["N", 0.1667, 0.3333, 0.1829], ["N", 0.3333, 0.6667, 0.1829], ["N", 0.3333, 0.1667, 0.1829], ["N", 0.5, 0.5, 0.1829], ["N", 0.6667, 0.8333, 0.1829], ["N", 0.5, 0.0, 0.1829], ["N", 0.6667, 0.3333, 0.1829], ["N", 0.8333, 0.6667, 0.1829], ["N", 0.8333, 0.1667, 0.1829], ["Ga", 0.0, 0.5, 0.2253], ["Ga", 0.1667, 0.8333, 0.2253], ["Ga", 0.0, 0.0, 0.2253], ["Ga", 0.1667, 0.3333, 0.2253], ["Ga", 0.3333, 0.6667, 0.2253], ["Ga", 0.3333, 0.1667, 0.2253], ["Ga", 0.5, 0.5, 0.2253], ["Ga", 0.6667, 0.8333, 0.2253], ["Ga", 0.5, 0.0, 0.2253], ["Ga", 0.6667, 0.3333, 0.2253], ["Ga", 0.8333, 0.6667, 0.2253], ["Ga", 0.8333, 0.1667, 0.2253], ["N", 0.1667, 0.6667, 0.2392], ["N", 0.3333, 1.0, 0.2392], ["N", 0.1667, 0.1667, 0.2392], ["N", 0.3333, 0.5, 0.2392], ["N", 0.5, 0.8333, 0.2392], ["N", 0.5, 0.3333, 0.2392], ["N", 0.6667, 0.6667, 0.2392], ["N", 0.8333, 1.0, 0.2392], ["N", 0.6667, 0.1667, 0.2392], ["N", 0.8333, 0.5, 0.2392], ["N", 0.0, 0.8333, 0.2392], ["N", 1.0, 0.3333, 0.2392], ["H", 0.3333, 1.0, 0.2613], ["H", 0.1667, 0.1667, 0.2613], ["H", 0.3333, 0.5, 0.2613], ["H", 0.5, 0.8333, 0.2613], ["H", 0.6667, 0.6667, 0.2613], ["H", 0.6667, 0.1667, 0.2613], ["H", 0.8333, 0.5, 0.2613], ["H", 0.0, 0.8333, 0.2613], ["H", 1.0, 0.3333, 0.2613], ["Al", 0.1323, 0.1819, 0.8025], ["Al", 0.3889, 0.9903, 0.7295], ["O", 0.122, 0.4729, 0.7433], ["O", 0.3787, 0.4966, 0.7487], ["O", 0.1811, 0.2183, 0.9119], ["O", 0.5752, 0.4857, 0.7003], ["O", 0.9994, 0.2585, 0.8483], ["O", 0.7315, 0.1481, 0.8117], ["O", 0.5316, 0.972, 0.9611], ["N", 0.0413, 0.6757, 0.7784], ["Ta", 0.0388, 0.656, 0.8842], ["Ta", 0.0059, 0.1469, 0.9386], ["O", 0.7199, 0.4083, 0.8345], ["O", 0.4624, 0.4222, 0.9072], ["O", 0.9014, 0.6963, 0.8644], ["O", 0.9561, 0.8496, 0.7506], ["O", 0.5185, 0.6653, 0.8096], ["O", 0.6742, 0.8143, 0.9589], ["O", 0.6323, 0.3303, 0.648], ["Ta", 0.2923, 0.0546, 0.8453], ["O", 0.0185, 0.9933, 0.6968], ["Al", 0.3932, 0.7876, 0.8774], ["O", 0.3489, 0.1428, 0.9437], ["O", 0.2107, 0.8794, 0.8248], ["O", 0.2082, 0.3655, 0.8008], ["O", 0.4619, 0.4477, 0.6448], ["Ta", 0.11, 0.0376, 0.7444], ["O", 0.1867, 0.082, 0.781], ["O", 0.7334, 0.9793, 0.7569], ["Ta", 0.9799, 0.4766, 0.7659], ["Ta", 0.8031, 0.4357, 0.9355], ["O", 0.4767, 0.1688, 0.6873], ["O", 0.3285, 0.8954, 0.7628], ["N", 0.8245, 0.489, 0.7502], ["O", 0.0026, 0.5707, 0.9188], ["O", 0.9277, 0.4392, 0.9653], ["Al", 0.0427, 0.6884, 0.6639], ["O", 0.7205, 0.1757, 0.8649], ["O", 0.7133, 0.8361, 0.6457], ["Ta", 0.1251, 0.2185, 0.8698], ["O", 0.8451, 0.2646, 0.7581], ["O", 0.4637, 0.4083, 0.8006], ["O", 0.3445, 0.7039, 0.6515], ["O", 0.2585, 0.0385, 0.7266], ["Ta", 0.1154, 0.1622, 0.6729], ["O", 0.8108, 0.8136, 0.9074], ["O", 0.1678, 0.2897, 0.9602], ["Al", 0.8196, 0.799, 0.9431], ["O", 0.1495, 0.4847, 0.6882], ["O", 0.3299, 0.063, 0.8849], ["N", 0.2859, 0.2839, 0.6931], ["Ta", 0.3042, 0.6954, 0.6906], ["O", 0.3631, 0.9049, 0.6948], ["O", 0.1851, 0.8512, 0.6479], ["O", 0.2781, 0.6408, 0.7929], ["O", 0.9381, 0.1744, 0.9029], ["Ta", 0.666, 0.1928, 0.6717], ["Al", 0.8215, 0.1213, 0.781], ["Al", 0.6708, 0.6984, 0.8273], ["O", 0.8821, 0.1625, 0.9619], ["O", 0.6559, 0.9663, 0.9102], ["Al", 0.7039, 0.2765, 0.7417], ["O", 0.9723, 0.973, 0.9568], ["O", 0.9624, 0.1131, 0.7927], ["O", 0.2078, 0.8698, 0.9595], ["Ta", 0.3529, 0.3141, 0.9364], ["O", 0.3762, 0.553, 0.6978], ["O", 0.595, 0.2773, 0.7706], ["Ta", 0.8455, 0.6643, 0.7667], ["O", 0.1275, 0.2171, 0.7397], ["O", 0.4777, 0.9042, 0.8499], ["O", 0.0139, 0.5242, 0.6473], ["O", 0.836, 0.666, 0.9593], ["O", 0.5, 0.038, 0.6456], ["O", 0.745, 0.3063, 0.7032], ["Ta", 0.5658, 0.3221, 0.807], ["Al", 0.8785, 0.8541, 0.873], ["O", 0.03, 0.0189, 0.8747], ["Ta", 0.2747, 0.9529, 0.9234], ["Al", 0.5921, 0.0682, 0.8381], ["Ta", 0.875, 0.3203, 0.8393], ["O", 0.8387, 0.2481, 0.6472], ["O", 0.2806, 0.4069, 0.869], ["Al", 0.453, 0.5329, 0.8804], ["O", 0.6, 0.5651, 0.8567], ["N", 0.2117, 0.1675, 0.8375], ["Al", 0.3443, 0.0046, 0.6651], ["O", 0.9879, 0.0115, 0.645], ["O", 0.7402, 0.4832, 0.9006], ["O", 0.128, 0.6894, 0.6957], ["N", 0.4691, 0.7729, 0.7226], ["O", 0.381, 0.6846, 0.9594], ["N", 0.8841, 0.7072, 0.6555], ["O", 0.6899, 0.0428, 0.6854], ["Ta", 0.848, 0.8489, 0.6713], ["O", 0.7747, 0.8504, 0.8448], ["O", 0.5743, 0.081, 0.734], ["Ta", 0.4677, 0.3388, 0.6747], ["Ta", 0.5254, 0.8346, 0.9368], ["Ta", 0.2252, 0.7782, 0.7922], ["Al", 0.7596, 0.1379, 0.9001], ["Ta", 0.6421, 0.9423, 0.7216], ["O", 0.7603, 0.2641, 0.9218], ["Ta", 0.3679, 0.5219, 0.7894], ["O", 0.774, 0.6516, 0.8036], ["O", 0.4583, 0.6876, 0.8946], ["O", 0.1165, 0.3038, 0.6436], ["Ta", 0.5606, 0.637, 0.7198], ["O", 0.2127, 0.6979, 0.8702], ["O", 0.9608, 0.4142, 0.8049], ["Al", 0.7368, 0.5278, 0.865], ["O", 0.11, 0.8416, 0.9041], ["O", 0.6501, 0.3702, 0.9618], ["N", 0.7166, 0.8064, 0.7044], ["O", 0.2958, 0.1376, 0.6487], ["Al", 0.0167, 0.3699, 0.6637], ["O", 0.3813, 0.8682, 0.9124], ["O", 0.6663, 0.6338, 0.7516], ["N", 0.4744, 0.1456, 0.8277], ["Ta", 0.2074, 0.3939, 0.7179], ["O", 0.9443, 0.4737, 0.8637], ["O", 0.0191, 0.2419, 0.6921], ["O", 0.4406, 0.4407, 0.9654]]}, "structure_after_r2scan": {"lattice_angstrom": [[9.567, 5.524, 0.0], [-9.567, 5.524, 0.0], [0.0, 0.0, 46.107]], "sites_fractional": [["Ga", 0.9996, 0.5088, 0.6074], ["Ga", 0.1696, 0.8436, 0.608], ["Ga", 0.9983, 0.0065, 0.6061], ["Ga", 0.1651, 0.3383, 0.606], ["Ga", 0.3341, 0.6762, 0.6114], ["Ga", 0.3296, 0.1687, 0.6086], ["Ga", 0.4971, 0.5009, 0.6076], ["Ga", 0.6704, 0.8392, 0.6082], ["Ga", 0.502, 0.008, 0.6076], ["Ga", 0.6622, 0.3398, 0.6091], ["Ga", 0.8367, 0.6749, 0.6135], ["Ga", 0.8349, 0.182, 0.6089], ["N", 0.1697, 0.6752, 0.595], ["N", 0.3345, 0.0059, 0.5938], ["N", 0.1668, 0.1719, 0.5936], ["N", 0.3325, 0.5094, 0.5954], ["N", 0.5019, 0.8385, 0.5959], ["N", 0.4953, 0.3335, 0.5938], ["N", 0.6686, 0.6688, 0.596], ["N", 0.8325, 0.012, 0.5946], ["N", 0.6677, 0.1753, 0.5944], ["N", 0.8308, 0.5076, 0.596], ["N", 0.999, 0.838, 0.5949], ["N", 0.9997, 0.3429, 0.5935], ["Ga", 0.1678, 0.6679, 0.5526], ["Ga", 0.3333, 0.0008, 0.552], ["Ga", 0.1674, 0.1672, 0.5517], ["Ga", 0.3336, 0.5021, 0.5526], ["Ga", 0.4999, 0.8335, 0.5529], ["Ga", 0.4993, 0.3326, 0.5521], ["Ga", 0.6682, 0.6666, 0.5531], ["Ga", 0.8329, 0.0021, 0.5522], ["Ga", 0.6671, 0.1681, 0.5523], ["Ga", 0.8325, 0.5015, 0.5531], ["Ga", 0.9992, 0.8326, 0.5526], ["Ga", 0.9992, 0.3342, 0.5517], ["N", 0.0, 0.5, 0.5383], ["N", 0.1667, 0.8333, 0.5383], ["N", 0.0, 0.0, 0.5383], ["N", 0.1667, 0.3333, 0.5383], ["N", 0.3333, 0.6667, 0.5383], ["N", 0.3333, 0.1667, 0.5383], ["N", 0.5, 0.5, 0.5383], ["N", 0.6667, 0.8333, 0.5383], ["N", 0.5, 0.0, 0.5383], ["N", 0.6667, 0.3333, 0.5383], ["N", 0.8333, 0.6667, 0.5383], ["N", 0.8333, 0.1667, 0.5383], ["Ga", 0.0, 0.5, 0.4959], ["Ga", 0.1667, 0.8333, 0.4959], ["Ga", 0.0, 0.0, 0.4959], ["Ga", 0.1667, 0.3333, 0.4959], ["Ga", 0.3333, 0.6667, 0.4959], ["Ga", 0.3333, 0.1667, 0.4959], ["Ga", 0.5, 0.5, 0.4959], ["Ga", 0.6667, 0.8333, 0.4959], ["Ga", 0.5, 0.0, 0.4959], ["Ga", 0.6667, 0.3333, 0.4959], ["Ga", 0.8333, 0.6667, 0.4959], ["Ga", 0.8333, 0.1667, 0.4959], ["N", 0.1667, 0.6667, 0.482], ["N", 0.3333, 1.0, 0.482], ["N", 0.1667, 0.1667, 0.482], ["N", 0.3333, 0.5, 0.482], ["N", 0.5, 0.8333, 0.482], ["N", 0.5, 0.3333, 0.482], ["N", 0.6667, 0.6667, 0.482], ["N", 0.8333, 1.0, 0.482], ["N", 0.6667, 0.1667, 0.482], ["N", 0.8333, 0.5, 0.482], ["N", 0.0, 0.8333, 0.482], ["N", 1.0, 0.3333, 0.482], ["Ga", 0.1667, 0.6667, 0.4395], ["Ga", 0.3333, 1.0, 0.4395], ["Ga", 0.1667, 0.1667, 0.4395], ["Ga", 0.3333, 0.5, 0.4395], ["Ga", 0.5, 0.8333, 0.4395], ["Ga", 0.5, 0.3333, 0.4395], ["Ga", 0.6667, 0.6667, 0.4395], ["Ga", 0.8333, 1.0, 0.4395], ["Ga", 0.6667, 0.1667, 0.4395], ["Ga", 0.8333, 0.5, 0.4395], ["Ga", 0.0, 0.8333, 0.4395], ["Ga", 1.0, 0.3333, 0.4395], ["N", 0.0, 0.5, 0.4257], ["N", 0.1667, 0.8333, 0.4257], ["N", 0.0, 0.0, 0.4257], ["N", 0.1667, 0.3333, 0.4257], ["N", 0.3333, 0.6667, 0.4257], ["N", 0.3333, 0.1667, 0.4257], ["N", 0.5, 0.5, 0.4257], ["N", 0.6667, 0.8333, 0.4257], ["N", 0.5, 0.0, 0.4257], ["N", 0.6667, 0.3333, 0.4257], ["N", 0.8333, 0.6667, 0.4257], ["N", 0.8333, 0.1667, 0.4257], ["Ga", 0.0, 0.5, 0.3832], ["Ga", 0.1667, 0.8333, 0.3832], ["Ga", 0.0, 0.0, 0.3832], ["Ga", 0.1667, 0.3333, 0.3832], ["Ga", 0.3333, 0.6667, 0.3832], ["Ga", 0.3333, 0.1667, 0.3832], ["Ga", 0.5, 0.5, 0.3832], ["Ga", 0.6667, 0.8333, 0.3832], ["Ga", 0.5, 0.0, 0.3832], ["Ga", 0.6667, 0.3333, 0.3832], ["Ga", 0.8333, 0.6667, 0.3832], ["Ga", 0.8333, 0.1667, 0.3832], ["N", 0.1667, 0.6667, 0.3693], ["N", 0.3333, 1.0, 0.3693], ["N", 0.1667, 0.1667, 0.3693], ["N", 0.3333, 0.5, 0.3693], ["N", 0.5, 0.8333, 0.3693], ["N", 0.5, 0.3333, 0.3693], ["N", 0.6667, 0.6667, 0.3693], ["N", 0.8333, 1.0, 0.3693], ["N", 0.6667, 0.1667, 0.3693], ["N", 0.8333, 0.5, 0.3693], ["N", 0.0, 0.8333, 0.3693], ["N", 1.0, 0.3333, 0.3693], ["H", 0.3333, 1.0, 0.3472], ["H", 0.1667, 0.1667, 0.3472], ["H", 0.3333, 0.5, 0.3472], ["H", 0.5, 0.8333, 0.3472], ["H", 0.6667, 0.6667, 0.3472], ["H", 0.6667, 0.1667, 0.3472], ["H", 0.8333, 0.5, 0.3472], ["H", 0.0, 0.8333, 0.3472], ["H", 1.0, 0.3333, 0.3472], ["Ga", 0.9948, 0.4903, 0.0007], ["Ga", 0.1688, 0.8286, 0.999], ["Ga", 0.999, 0.991, 0.0024], ["Ga", 0.1671, 0.3244, 0.9993], ["Ga", 0.3352, 0.6609, 0.9984], ["Ga", 0.3373, 0.1578, 0.9995], ["Ga", 0.4952, 0.4904, 0.0022], ["Ga", 0.6655, 0.8249, 0.0005], ["Ga", 0.5049, 0.9931, 0.9998], ["Ga", 0.6681, 0.3329, 0.9999], ["Ga", 0.8328, 0.6564, 0.9992], ["Ga", 0.8385, 0.1647, 0.9983], ["N", 0.1666, 0.6604, 0.0121], ["N", 0.3382, 0.9948, 0.0133], ["N", 0.1701, 0.1583, 0.0133], ["N", 0.3279, 0.4935, 0.0143], ["N", 0.5013, 0.8266, 0.0144], ["N", 0.4971, 0.3236, 0.0148], ["N", 0.665, 0.6584, 0.0136], ["N", 0.8317, 0.9937, 0.0139], ["N", 0.671, 0.1643, 0.0122], ["N", 0.8317, 0.4963, 0.0156], ["N", 0.0013, 0.8251, 0.0139], ["N", 0.0036, 0.3258, 0.0139], ["Ga", 0.1668, 0.6657, 0.0553], ["Ga", 0.3342, 0.9997, 0.056], ["Ga", 0.1679, 0.1664, 0.0561], ["Ga", 0.3318, 0.4995, 0.0562], ["Ga", 0.5, 0.8322, 0.0563], ["Ga", 0.4997, 0.3316, 0.0566], ["Ga", 0.667, 0.6658, 0.0561], ["Ga", 0.8325, 0.9996, 0.0562], ["Ga", 0.6678, 0.1668, 0.0554], ["Ga", 0.8329, 0.5, 0.0568], ["Ga", 0.0001, 0.8313, 0.0562], ["Ga", 0.0005, 0.3321, 0.056], ["N", 0.0, 0.5, 0.0702], ["N", 0.1667, 0.8333, 0.0702], ["N", 0.0, 0.0, 0.0702], ["N", 0.1667, 0.3333, 0.0702], ["N", 0.3333, 0.6667, 0.0702], ["N", 0.3333, 0.1667, 0.0702], ["N", 0.5, 0.5, 0.0702], ["N", 0.6667, 0.8333, 0.0702], ["N", 0.5, 0.0, 0.0702], ["N", 0.6667, 0.3333, 0.0702], ["N", 0.8333, 0.6667, 0.0702], ["N", 0.8333, 0.1667, 0.0702], ["Ga", 0.0, 0.5, 0.1127], ["Ga", 0.1667, 0.8333, 0.1127], ["Ga", 0.0, 0.0, 0.1127], ["Ga", 0.1667, 0.3333, 0.1127], ["Ga", 0.3333, 0.6667, 0.1127], ["Ga", 0.3333, 0.1667, 0.1127], ["Ga", 0.5, 0.5, 0.1127], ["Ga", 0.6667, 0.8333, 0.1127], ["Ga", 0.5, 0.0, 0.1127], ["Ga", 0.6667, 0.3333, 0.1127], ["Ga", 0.8333, 0.6667, 0.1127], ["Ga", 0.8333, 0.1667, 0.1127], ["N", 0.1667, 0.6667, 0.1265], ["N", 0.3333, 1.0, 0.1265], ["N", 0.1667, 0.1667, 0.1265], ["N", 0.3333, 0.5, 0.1265], ["N", 0.5, 0.8333, 0.1265], ["N", 0.5, 0.3333, 0.1265], ["N", 0.6667, 0.6667, 0.1265], ["N", 0.8333, 1.0, 0.1265], ["N", 0.6667, 0.1667, 0.1265], ["N", 0.8333, 0.5, 0.1265], ["N", 0.0, 0.8333, 0.1265], ["N", 1.0, 0.3333, 0.1265], ["Ga", 0.1667, 0.6667, 0.169], ["Ga", 0.3333, 1.0, 0.169], ["Ga", 0.1667, 0.1667, 0.169], ["Ga", 0.3333, 0.5, 0.169], ["Ga", 0.5, 0.8333, 0.169], ["Ga", 0.5, 0.3333, 0.169], ["Ga", 0.6667, 0.6667, 0.169], ["Ga", 0.8333, 1.0, 0.169], ["Ga", 0.6667, 0.1667, 0.169], ["Ga", 0.8333, 0.5, 0.169], ["Ga", 0.0, 0.8333, 0.169], ["Ga", 1.0, 0.3333, 0.169], ["N", 0.0, 0.5, 0.1829], ["N", 0.1667, 0.8333, 0.1829], ["N", 0.0, 0.0, 0.1829], ["N", 0.1667, 0.3333, 0.1829], ["N", 0.3333, 0.6667, 0.1829], ["N", 0.3333, 0.1667, 0.1829], ["N", 0.5, 0.5, 0.1829], ["N", 0.6667, 0.8333, 0.1829], ["N", 0.5, 0.0, 0.1829], ["N", 0.6667, 0.3333, 0.1829], ["N", 0.8333, 0.6667, 0.1829], ["N", 0.8333, 0.1667, 0.1829], ["Ga", 0.0, 0.5, 0.2253], ["Ga", 0.1667, 0.8333, 0.2253], ["Ga", 0.0, 0.0, 0.2253], ["Ga", 0.1667, 0.3333, 0.2253], ["Ga", 0.3333, 0.6667, 0.2253], ["Ga", 0.3333, 0.1667, 0.2253], ["Ga", 0.5, 0.5, 0.2253], ["Ga", 0.6667, 0.8333, 0.2253], ["Ga", 0.5, 0.0, 0.2253], ["Ga", 0.6667, 0.3333, 0.2253], ["Ga", 0.8333, 0.6667, 0.2253], ["Ga", 0.8333, 0.1667, 0.2253], ["N", 0.1667, 0.6667, 0.2392], ["N", 0.3333, 1.0, 0.2392], ["N", 0.1667, 0.1667, 0.2392], ["N", 0.3333, 0.5, 0.2392], ["N", 0.5, 0.8333, 0.2392], ["N", 0.5, 0.3333, 0.2392], ["N", 0.6667, 0.6667, 0.2392], ["N", 0.8333, 1.0, 0.2392], ["N", 0.6667, 0.1667, 0.2392], ["N", 0.8333, 0.5, 0.2392], ["N", 0.0, 0.8333, 0.2392], ["N", 1.0, 0.3333, 0.2392], ["H", 0.3333, 1.0, 0.2613], ["H", 0.1667, 0.1667, 0.2613], ["H", 0.3333, 0.5, 0.2613], ["H", 0.5, 0.8333, 0.2613], ["H", 0.6667, 0.6667, 0.2613], ["H", 0.6667, 0.1667, 0.2613], ["H", 0.8333, 0.5, 0.2613], ["H", 0.0, 0.8333, 0.2613], ["H", 1.0, 0.3333, 0.2613], ["Al", 0.1274, 0.1922, 0.8025], ["Al", 0.3813, 0.9841, 0.7316], ["O", 0.1107, 0.471, 0.7441], ["O", 0.3722, 0.5003, 0.7503], ["O", 0.1681, 0.1965, 0.9112], ["O", 0.5683, 0.4843, 0.7019], ["O", 0.9911, 0.2627, 0.8493], ["O", 0.7146, 0.1452, 0.8127], ["O", 0.5247, 0.9688, 0.9607], ["N", 0.0344, 0.6735, 0.781], ["Ta", 0.0347, 0.647, 0.8853], ["Ta", 0.989, 0.111, 0.9356], ["O", 0.7019, 0.3995, 0.8357], ["O", 0.4451, 0.4072, 0.9081], ["O", 0.8924, 0.6962, 0.8697], ["O", 0.9518, 0.849, 0.7523], ["O", 0.5153, 0.6671, 0.8135], ["O", 0.6738, 0.8104, 0.9586], ["O", 0.6322, 0.3323, 0.6488], ["Ta", 0.2612, 0.0511, 0.8498], ["O", 0.0128, 0.9945, 0.6983], ["Al", 0.3865, 0.7781, 0.8775], ["O", 0.3365, 0.1383, 0.9524], ["O", 0.1936, 0.8782, 0.8286], ["O", 0.2018, 0.3756, 0.8008], ["O", 0.4632, 0.4521, 0.6456], ["Ta", 0.105, 0.0369, 0.7452], ["O", 0.1759, 0.0851, 0.7821], ["O", 0.7246, 0.9777, 0.7588], ["Ta", 0.9696, 0.4772, 0.7673], ["Ta", 0.7966, 0.4211, 0.9356], ["O", 0.4731, 0.1703, 0.688], ["O", 0.3184, 0.8949, 0.7655], ["N", 0.8117, 0.4895, 0.7533], ["O", 0.9979, 0.5587, 0.9194], ["O", 0.921, 0.4277, 0.9657], ["Al", 0.0417, 0.6906, 0.6647], ["O", 0.7057, 0.1663, 0.8655], ["O", 0.7125, 0.8394, 0.6465], ["Ta", 0.1211, 0.225, 0.8696], ["O", 0.8343, 0.2644, 0.7594], ["O", 0.4545, 0.4088, 0.8023], ["O", 0.3429, 0.7048, 0.652], ["O", 0.2557, 0.0386, 0.7284], ["Ta", 0.1087, 0.1645, 0.6744], ["O", 0.8803, 0.9001, 0.9136], ["O", 0.1537, 0.2706, 0.9589], ["Al", 0.83, 0.8066, 0.946], ["O", 0.1474, 0.4866, 0.6891], ["O", 0.3264, 0.0724, 0.8894], ["N", 0.2813, 0.2871, 0.6934], ["Ta", 0.3017, 0.6964, 0.6911], ["O", 0.358, 0.9052, 0.696], ["O", 0.1851, 0.8528, 0.6485], ["O", 0.277, 0.6486, 0.7959], ["O", 0.9307, 0.1562, 0.8996], ["Ta", 0.6627, 0.1946, 0.6734], ["Al", 0.8106, 0.1222, 0.7823], ["Al", 0.6677, 0.7025, 0.8317], ["O", 0.8732, 0.1389, 0.9595], ["O", 0.6504, 0.9553, 0.91], ["Al", 0.6912, 0.2746, 0.7438], ["O", 0.9783, 0.9633, 0.9621], ["O", 0.9541, 0.1224, 0.7954], ["O", 0.2052, 0.8606, 0.96], ["Ta", 0.3357, 0.3022, 0.9382], ["O", 0.3724, 0.5554, 0.6996], ["O", 0.5784, 0.2663, 0.773], ["Ta", 0.838, 0.6674, 0.7698], ["O", 0.122, 0.2174, 0.7403], ["O", 0.4682, 0.8946, 0.85], ["O", 0.0137, 0.5266, 0.6477], ["O", 0.831, 0.661, 0.9592], ["O", 0.4992, 0.0391, 0.6466], ["O", 0.7358, 0.3072, 0.7052], ["Ta", 0.5443, 0.3092, 0.8092], ["Al", 0.8957, 0.8651, 0.8755], ["O", 0.0626, 0.0094, 0.8693], ["Ta", 0.2749, 0.9481, 0.9246], ["Al", 0.5716, 0.0629, 0.839], ["Ta", 0.8578, 0.3134, 0.8398], ["O", 0.8363, 0.2494, 0.6483], ["O", 0.2667, 0.4098, 0.8719], ["Al", 0.4456, 0.5256, 0.8825], ["O", 0.5946, 0.5611, 0.8597], ["N", 0.2185, 0.1924, 0.8374], ["Al", 0.3436, 0.0065, 0.666], ["O", 0.9883, 0.0126, 0.6461], ["O", 0.7294, 0.4755, 0.9026], ["O", 0.1246, 0.6904, 0.6966], ["N", 0.4652, 0.7756, 0.7238], ["O", 0.3782, 0.6797, 0.9597], ["N", 0.8837, 0.7103, 0.6559], ["O", 0.6893, 0.046, 0.6869], ["Ta", 0.8452, 0.8493, 0.6721], ["O", 0.7691, 0.8486, 0.8519], ["O", 0.5665, 0.079, 0.735], ["Ta", 0.4626, 0.3391, 0.6754], ["Ta", 0.5207, 0.8294, 0.9372], ["Ta", 0.2183, 0.7808, 0.7956], ["Al", 0.754, 0.1251, 0.899], ["Ta", 0.6395, 0.9424, 0.7227], ["O", 0.7587, 0.2526, 0.9211], ["Ta", 0.3679, 0.5286, 0.7913], ["O", 0.7734, 0.6637, 0.8071], ["O", 0.4544, 0.6821, 0.8959], ["O", 0.1143, 0.3061, 0.6444], ["Ta", 0.5571, 0.6361, 0.7213], ["O", 0.2055, 0.6807, 0.8709], ["O", 0.9453, 0.4103, 0.8061], ["Al", 0.7318, 0.5208, 0.8666], ["O", 0.1134, 0.8337, 0.905], ["O", 0.6449, 0.3575, 0.9617], ["N", 0.7131, 0.8055, 0.7057], ["O", 0.2983, 0.1416, 0.6492], ["Al", 0.0142, 0.3717, 0.6644], ["O", 0.3767, 0.8613, 0.9122], ["O", 0.6591, 0.6368, 0.7543], ["N", 0.4496, 0.1362, 0.831], ["Ta", 0.202, 0.3975, 0.7197], ["O", 0.9225, 0.4716, 0.8638], ["O", 0.0125, 0.2437, 0.6931], ["O", 0.4306, 0.4349, 0.9655]]}, "definitions": "The barrier for holes is the channel's valence edge less the insulator's, and that for electrons is the insulator's conduction edge less the channel's. By our own rule, the glass's valence edge passes over one filled level for every 20 anions, which in oxides usually puts it 0.2 to 0.7 eV under the highest, and with nitrogen can put it further. Its conduction edge passes over up to as many empty levels that are spread over fewer than ten atoms.", "run_times": ["r²SCAN and HSE06 on the channel's crystal (4 atoms): 11 s on 16 vCPUs (Intel Xeon).", "melt, quench and vibrations of the glass with PET-MAD, 6 runs (105 atoms): 2,579 to 3,092 s each on 4 vCPUs (AMD EPYC).", "r²SCAN relaxation of the glass in the DFT code, 6 runs (105 atoms): 155 to 717 s each on 16 vCPUs (AMD EPYC, Intel Xeon).", "levels of the glass in the DFT code, once with HSE06 and twice with dielectric-dependent PBE0, 6 runs (105 atoms): 257 to 639 s each on 16 vCPUs (AMD EPYC, Intel Xeon).", "melt and quench of the insulator on the channel with PET-MAD, 10 runs (291 atoms): 627 to 2,263 s each on 16 vCPUs (AMD EPYC, Intel Xeon).", "r²SCAN relaxation of the stack in the DFT code, 10 runs (381 atoms): 380 to 1,365 s each on 16 vCPUs (AMD EPYC, Intel Xeon)."]}